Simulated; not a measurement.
{"formula": "GeMoO4", "space_group": "I4_1md", "property": "phonon spectrum", "method": {"name": "harmonic phonons by finite displacements in r²SCAN+U", "program": "The DFT code for the forces and phonopy 4.13 for the dynamical matrices, with our own scripts for the force constants, their interpolation and the sums", "known_error": "In our tests of r²SCAN on magnetic insulators, mostly with a U, the highest optical frequency at Γ, without any longitudinal shift, was typically 1% from the measured one and at worst 35% (17 crystals), and the entropy, which lacks the spins' part, up to 22% too low (4). Those tests had phonopy's usual interpolation, and not this one, which hasn't been tested against measurement. It's least sure for the softest sound waves, which it can make too stiff or too soft, and so for the displacements, above all in layers, chains or molecules."}, "notes": ["The force constants are from frozen waves at 4 distinct wavevectors, on a superlattice that is at least 10 Å across.", "The LO–TO splitting is from Born charges and ε∞ found by perturbation theory with PBEsol+U, on the crystal as relaxed in PBEsol+U, with a U of 4.38 eV on Mo, so the longitudinal modes and the highest frequency are less sure than the rest.", "The sums over the modes are given whether or not the crystal survives to each temperature, and leave out anharmonicity, thermal expansion and the spins' part.", "An instability between the calculated wavevectors could be missed, as could a weak one to a uniform strain.", "The Debye temperature is that of a Debye spectrum with the same mean frequency, and can lie far from the usual one, which rests on the sound waves.", "Wavevectors q are in the reciprocal axes of the conventional cell.", "The remaining notes are on the crystal's structure and ground state.", "The gap in r²SCAN+U may be too narrow, but a U on Mo or W can also open a gap in a crystal that is really a metal.", "r²SCAN+U can choose the wrong magnetic order, or give one to a crystal that really has none."], "structure": {"cell": {"a": 6.404, "c": 6.113}, "sites": [["Ge", "4a", 0, 0, 0], ["Mo", "4a", 0, 0, 0.4978], ["O", "8b", 0, 0.304, 0.0169], ["O", "8b", 0, 0.3067, 0.485]], "relaxed_in": "r²SCAN+U (U = 2.7 eV on Mo)", "starting_structure": "a calculated one from the Alexandria database"}, "values": {"has_imaginary_modes": false, "highest_frequency_cm-1": 800, "optical_frequencies_at_gamma_cm-1": [161, 166, 166, 201, 201, 202, 286, 286, 312, 315, 315, 323, 323, 326, 374, 377, 432, 460, 460, 470, 525, 529, 529, 538, 562, 562, 570, 601, 601, 646, 707, 768, 800], "frequencies_at_zone_boundary_cm-1": {"q = (0, 0, 1)": [68, 68, 159, 159, 172, 172, 212, 212, 282, 282, 293, 293, 325, 325, 357, 357, 360, 360, 362, 362, 387, 387, 513, 513, 516, 516, 538, 538, 601, 601, 610, 610, 688, 688, 784, 784], "q = (1/2, 0, 1/2)": [111, 134, 158, 165, 189, 220, 225, 250, 262, 268, 274, 288, 295, 307, 316, 329, 330, 343, 351, 395, 470, 483, 486, 530, 535, 548, 548, 566, 575, 578, 625, 650, 700, 707, 767, 787], "q = (1/2, 1/2, 0)": [133, 133, 175, 175, 182, 182, 198, 198, 236, 236, 295, 295, 318, 318, 326, 326, 391, 391, 405, 405, 441, 441, 474, 474, 517, 517, 570, 570, 630, 630, 660, 660, 677, 677, 783, 783]}, "dispersion_cm-1": {"(ζ, 0, 0)": {"ζ = 0": [0, 0, 0, 161, 166, 168, 201, 202, 202, 286, 294, 312, 315, 323, 323, 326, 374, 377, 381, 432, 460, 460, 470, 525, 529, 536, 538, 562, 570, 576, 601, 646, 707, 738, 768, 800], "ζ = 1/2*": [67, 93, 170, 175, 178, 188, 203, 204, 229, 248, 299, 306, 311, 314, 333, 341, 369, 389, 398, 405, 436, 440, 479, 498, 518, 535, 547, 552, 592, 600, 625, 657, 680, 710, 782, 794], "ζ = 1": [68, 68, 159, 159, 172, 172, 212, 212, 282, 282, 293, 293, 325, 325, 357, 357, 360, 360, 362, 362, 387, 387, 513, 513, 516, 516, 538, 538, 601, 601, 610, 610, 688, 688, 784, 784]}, "(ζ, ζ, 0)": {"ζ = 0": [0, 0, 0, 161, 166, 168, 201, 202, 202, 286, 294, 312, 315, 323, 323, 326, 374, 377, 381, 432, 460, 460, 470, 525, 529, 536, 538, 562, 570, 576, 601, 646, 707, 738, 768, 800], "ζ = 1/4*": [71, 107, 127, 169, 175, 184, 187, 196, 205, 292, 298, 298, 307, 319, 322, 328, 384, 384, 397, 417, 450, 452, 483, 489, 501, 546, 570, 571, 590, 591, 615, 646, 698, 730, 768, 796], "ζ = 1/2": [133, 133, 175, 175, 182, 182, 198, 198, 236, 236, 295, 295, 318, 318, 326, 326, 391, 391, 405, 405, 441, 441, 474, 474, 517, 517, 570, 570, 630, 630, 660, 660, 677, 677, 783, 783]}, "(0, 0, ζ)": {"ζ = 0": [0, 0, 0, 161, 166, 166, 201, 201, 202, 286, 286, 312, 315, 315, 323, 323, 326, 374, 380, 432, 460, 460, 520, 529, 529, 538, 562, 562, 570, 601, 601, 646, 669, 707, 769, 800], "ζ = 1/2*": [99, 99, 138, 138, 233, 233, 233, 234, 278, 282, 282, 285, 294, 294, 303, 304, 320, 334, 334, 416, 480, 480, 525, 525, 532, 533, 548, 548, 582, 585, 585, 624, 681, 711, 782, 793], "ζ = 1": [68, 68, 159, 159, 172, 172, 212, 212, 282, 282, 293, 293, 325, 325, 357, 357, 360, 360, 362, 362, 387, 387, 513, 513, 516, 516, 538, 538, 601, 601, 610, 610, 688, 688, 784, 784]}}, "density_of_states": {"bin_width_cm-1": 50, "percent_of_modes": [0, 2, 4, 10, 8, 9, 14, 7, 3, 7, 9, 8, 6, 4, 3, 6, 0]}, "mean_frequency_cm-1": 409, "mean_frequency_by_element_cm-1": {"Ge": 258, "Mo": 258, "O": 484}, "debye_temperature_of_the_mean_frequency_K": 784, "widest_gap_cm-1": 21, "branch_groups": [{"branches": 32, "range_cm-1": [0, 660], "kinetic_energy_percent": {"O": 63, "Ge": 19, "Mo": 18}}, {"branches": 2, "range_cm-1": [669, 740], "kinetic_energy_percent": {"O": 95}}, {"branches": 2, "range_cm-1": [761, 800], "kinetic_energy_percent": {"O": 97}}], "zero_point_energy_meV_per_atom": 76.0, "vibrational_free_energy_meV_per_atom": {"50 K": 76, "100 K": 75, "200 K": 69, "298 K": 57, "600 K": -16, "1000 K": -166}, "vibrational_entropy_J_per_K_mol_atoms": {"50 K": 0.5, "100 K": 2.6, "200 K": 9.1, "298 K": 15.3, "600 K": 29.8, "1000 K": 41.8}, "isochoric_heat_capacity_J_per_K_mol_atoms": {"50 K": 1.3, "100 K": 5.6, "200 K": 13.4, "298 K": 17.9, "600 K": 22.7, "1000 K": 24.1}, "isochoric_specific_heat_at_298_K_J_per_g_K": 0.462, "mean_on_site_force_constant_N_per_m": {"Ge": 341, "Mo": 478, "O": 249}, "rms_displacement_along_one_axis_at_298_K_Å": {"Ge": 0.055, "Mo": 0.052, "O": 0.067}, "rms_displacement_along_one_axis_at_0_K_Å": {"Ge": 0.033, "Mo": 0.03, "O": 0.051}, "rms_displacement_by_axis_at_298_K_Å": {"Ge": {"c": 0.048, "perpendicular to c": 0.058}, "Mo": {"c": 0.046, "perpendicular to c": 0.054}, "O": {"c": 0.061, "perpendicular to c": 0.071}}}, "ground_state": {"method": "r²SCAN+U", "program": "dft", "energy_above_hull_meV_per_atom": 32, "magnetic_order": "ferromagnetic"}, "notes_on_the_results": {"notes": ["For the interpolation, each force constant, apart from the dipoles' part, which is summed by Ewald's method, is shared among its pair's periodic images, with weights that fall as the seventh power of their distance, and the shares are then adjusted to meet Born and Huang's conditions of rotational invariance and zero stress. That leaves the modes at the superlattice's own wavevectors as they were calculated.", "The optical frequencies at Γ are without the shift of the longitudinal modes, which takes none above the highest.", "The zone's boundary is listed only where a wave doubles the cell. The softest mode there has 63% of its kinetic energy on Mo, 21% on Ge and 16% on O, and moves the atoms mostly perpendicular to c. Mo moves furthest.", "The forces are those of its calculated ferromagnetic order at 0 K.", "The dispersion's lines are in the reciprocal axes of the conventional cell, and run from Γ up to the wave that doubles the primitive cell. A point with * is interpolated, which is least sure for the lowest branches, and can make a real mode imaginary, or an imaginary one real. At ζ = 0 the longitudinal modes have their shift for that direction.", "The remaining notes are on the crystal's structure and ground state.", "The gap depends on the magnetic order: on the k-points of the final runs in r²SCAN+U, an order with opposed spins at +10.7 meV per Mo has a gap about 0.5 eV wider than the given order's."]}, "run_times": {"this_property": ["r²SCAN+U single point (12 atoms, 8×8×8 k-mesh, spin-polarised): 46 s on 4 vCPUs (AMD EPYC).", "r²SCAN+U single point, 49 runs (spin-polarised): from 39 s (12 atoms, 8×8×8 k-mesh) to 2.5 min (24 atoms, 256 k-points) on 16 vCPUs, summing to 75 min.", "PBEsol+U single point, 10 runs (12 atoms, spin-polarised): from 5 s (45 k-points, light settings) to 15 s (72 k-points) on 4 vCPUs (AMD EPYC), summing to 92 s.", "PBEsol+U search for the lowest filling of the orbitals, 2 runs (12 atoms, 3×3×3 k-mesh, spin-polarised, light settings): 4 to 16 s each on 4 vCPUs (AMD EPYC).", "PBEsol+U relaxation (12 atoms, 192 k-points, spin-polarised, 6 steps): 29 s on 4 vCPUs (AMD EPYC).", "PBEsol+U single point with band energies (12 atoms, 7×7×7 k-mesh, bands at 95 k-points, spin-polarised): 13 s on 16 vCPUs (AMD EPYC).", "PBEsol+U single point with band energies (12 atoms, 7×7×7 k-mesh, bands at 12 k-points, spin-polarised): 17 s on 4 vCPUs (AMD EPYC).", "PBEsol+U DFPT permittivity and Born charges with their ground state (12 atoms, 192 k-points, 384-point k-mesh for the field's response in a reduced basis, 640-point k-mesh for the sum of the electric susceptibility, spin-polarised): 1.9 min on 16 vCPUs (AMD EPYC).", "phonopy, phonon spectrum and thermal properties from given force constants (12 atoms): 5 s on 4 vCPUs (AMD EPYC).", "phonopy, phonon spectrum and thermal properties from given force constants (12 atoms): 39 s on 1 vCPU (Intel Xeon).", "phonopy, phonon density of states from given force constants (12 atoms): 16 s on 1 vCPU (Intel Xeon).", "phonopy, phonon dispersion from given force constants (12 atoms): 1 s on 1 vCPU (Intel Xeon).", "Together these used 21 vCPU-hours."]}}